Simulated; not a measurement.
{"formula": "NaIn(SeO3)2", "space_group": "Pnma", "property": "effective masses", "method": {"name": "r²SCAN without spin–orbit coupling or phonons, as the bare bands' conductivity masses, averaged over each edge's carriers at 300 K", "program": "The DFT code and BoltzTraP2 26.3.1", "known_error": "We have no test on bands as narrow as its holes', whose masses depend strongly on the functional, and whose real carriers often hop as small polarons, while in our tests the electrons' masses of 12 semiconductors were 8% off HSE06's."}, "notes": ["A carrier's mass is the harmonic mean over directions.", "The distance to the next band is the least at one k-point, among the states within 0.1 eV of the edge.", "The remaining notes are on the crystal's structure and ground state.", "The gap in r²SCAN is typically 20 to 30% too narrow, by our tests."], "structure": {"cell": {"a": 12.835, "b": 5.496, "c": 8.246}, "sites": [["Na", "4c", 0.107, 0.25, 0.0146], ["In", "4c", 0.4015, 0.25, 0.1923], ["Se", "4c", 0.2116, 0.25, 0.4895], ["Se", "4c", 0.4309, 0.25, 0.7841], ["O", "4c", 0.3394, 0.25, 0.4348], ["O", "4c", 0.487, 0.25, 0.9704], ["O", "8d", 0.0056, 0.5131, 0.1941], ["O", "8d", 0.2167, 0.0072, 0.618]], "relaxed_in": "r²SCAN", "starting_structure": "a calculated one from the Materials Cloud three-dimensional crystals database, as copied in the data set Massive Atomic Diversity"}, "values": {"electron_mass_mₑ": 0.91, "electron_masses_by_direction_mₑ": {"along b": 0.51, "along c": 1.1, "along a": 2.1}, "electron_density_of_states_mass_mₑ": 1.0, "effective_density_of_conduction_states_at_300_K_per_cm3": 2.5e+19, "conduction_bottom_at": "Γ", "distance_to_the_next_conduction_band_eV": 0.04, "hole_mass_mₑ": 3.6, "hole_masses_by_direction_mₑ": {"along a": 1.5, "along c": 8.5, "along b": 18}, "hole_density_of_states_mass_mₑ": 8.5, "effective_density_of_valence_states_at_300_K_per_cm3": 6.3e+20, "valence_top_at": "Γ", "distance_to_the_next_valence_band_eV": 0.0}, "ground_state": {"method": "r²SCAN", "program": "dft", "energy_above_hull_meV_per_atom": 0, "magnetic_order": "none"}, "run_times": {"this_property": ["r²SCAN single point with band energies, 6 runs (40 atoms, 24 k-points): from 10 s (bands at 28 k-points) to 2.2 min (bands at 320 k-points) on 16 vCPUs (AMD EPYC), summing to 7.2 min.", "r²SCAN single point with band energies (40 atoms, 24 k-points, bands at 1 k-point): 31 s on 4 vCPUs (AMD EPYC).", "BoltzTraP2, band interpolation and Boltzmann transport (40 atoms, 10 bands, 580 irreducible k-points): 12 s on 4 vCPUs (Intel Xeon).", "Together these used 2.0 vCPU-hours."]}}